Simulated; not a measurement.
{"formula": "Mg6RhCu5", "space_group": "Cmmm", "property": "Bader charges", "method": {"name": "r²SCAN, with Bader's analysis of the density", "program": "our DFT code", "known_error": "In our tests on over 100 crystals, our DFT code's and VASP's mean charges of an element differed by 0.01 e in the median, and by about 0.3 e at most, in perchlorates, where our DFT code's match a calculation with all the electrons."}, "notes": ["Sites are numbered by element in the order of the structure's list, and are given only where an element's atoms differ by 0.05 e or more.", "A Bader charge is not an oxidation state: in a salt it's usually smaller, and in an alloy it also counts how the atoms share the space.", "Our own script averages the atoms' charges, and gives any maximum of the density on a bond between two like atoms of a non-metal or metalloid to those atoms.", "Electrons between the atoms, as in an electride, count as an atom's unless the density has a maximum there."], "values": {"mean_charges_e": {"Mg": 1.56, "Rh": -2.26, "Cu": -1.42}, "charges_of_unlike_sites_e": {"Cu1": -1.4, "Cu2": -1.35, "Cu3": -1.5}, "mean_basin_volumes_Å3": {"Mg": 5.7, "Rh": 29.2, "Cu": 23.5}}, "structure": {"cell": {"a": 4.419, "b": 13.287, "c": 6.17}, "sites": [["Mg", "4k", 0, 0, 0.2486], ["Mg", "8n", 0, 0.3349, 0.2478], ["Rh", "2b", 0.5, 0, 0], ["Cu", "2c", 0.5, 0, 0.5], ["Cu", "4i", 0, 0.1647, 0], ["Cu", "4j", 0, 0.1693, 0.5]], "relaxed_in": "r²SCAN", "starting_structure": "a calculated one from the Alexandria database"}, "ground_state": {"method": "r²SCAN", "program": "our DFT code", "energy_above_hull_meV_per_atom": 63, "magnetic_order": "none"}, "run_times": {"this_property": ["Our DFT code, r²SCAN single point with Bader charges (12 atoms, 480 k-points): 60 s on 4 vCPUs (AMD EPYC)."]}}